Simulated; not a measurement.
{"formula": "TaRh3", "space_group": "Pm-3m", "property": "relaxed structure and ground state", "method": {"name": "optB86b-vdW", "program": "VASP 6.6.1", "in_general": "The crystal is relaxed with density functional theory in VASP, a plane-wave PAW code, using optB86b-vdW, a nonlocal van der Waals functional, with spin. DFT starts from a learned potential's guess (PET-MAD or PET-OMat) where that lies near the starting structure, and from the starting structure too where the guess goes far. A few collinear magnetic orders are tried wherever a moment survives, and the relaxation keeps the starting symmetry unless such an order lowers it. All this is at 0 K, for perfectly ordered crystals, without zero-point energy, spin–orbit coupling or a Hubbard U. VASP gives the energies, forces and stresses, and our own optimiser moves the atoms and the cell, with the stress corrected for the finite cutoff."}, "structure": {"cell": {"a": 3.868}, "sites": [["Ta", "1a", 0, 0, 0], ["Rh", "3c", 0, 0.5, 0.5]], "relaxed_in": "optB86b-vdW", "starting_structure": "a measured one from the Crystallography Open Database", "before_relaxation": {"space_group": "Pm-3m", "cell": {"a": 3.86}, "sites": [["Ta", "1a", 0, 0, 0], ["Rh", "3c", 0, 0.5, 0.5]]}}, "values": {"volume_Å3_per_atom": 14.46, "density_g_per_cm3": 14.05, "formation_energy_eV_per_atom": -0.616, "band_gap_eV": 0.0, "magnetic_order": "none"}, "measured": ["Measured at an unlisted temperature: a = 3.860 Å (Transactions of the American Institute of Mining, Metallurgical and Petroleum Engineers 215, 976, 1959; COD 1537859). The relaxed volume is 0.6% larger."], "notes_on_the_results": {"notes": ["Relaxed TaRh₃: space group Pm-3m, 4 atoms in the primitive cell, 14.46 Å³ per atom, 14.05 g/cm³", "Neighbours: Ta has 12 Rh at 2.73 Å [cuboctahedron]. Rh has 4 Ta at 2.73 Å and 8 Rh at 2.73 Å [cuboctahedron]. The shortest Ta–Ta distance is 3.87 Å.", "Formation energy: −0.616 eV per atom, from bcc Ta (space group Im-3m) and fcc Rh (space group Fm-3m).", "Magnetism: no moments. No lower state came from starting with parallel spins.", "Band gap (optB86b-vdW): none, so it is a metal. The density of states at the Fermi level, averaged over about 0.1 eV, is 0.51 per eV per atom."]}, "run_times": {"this_calculation": ["VASP, optB86b-vdW single point, 3 runs (4 atoms, light settings): from 15 s (500 k-points) to 31 s (500 k-points, spin-polarised) on 16 vCPUs, summing to 73 s.", "The learned potential PET-OMat, finite-difference Hessian to precondition DFT's relaxation, 2 runs (4 atoms): 6 s each on 4 vCPUs (AMD EPYC).", "VASP, optB86b-vdW relaxation, 2 runs (4 atoms, 3 steps): 41 s (500 k-points) and 1.9 min (2,048 k-points) on 16 vCPUs (AMD EPYC).", "VASP, optB86b-vdW single point with band energies (4 atoms, 686 k-points, bands at 85 k-points): 36 s on 16 vCPUs (Intel Xeon).", "Together these used 72 vCPU-minutes."]}}